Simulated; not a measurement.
{"formula": "ZrSi2O6", "space_group": "C2/c", "property": "Seebeck coefficient against doping and temperature", "of": {"carriers": "holes"}, "method": {"name": "Boltzmann equation at a constant relaxation time, on r²SCAN's bands with spin–orbit coupling", "program": "The DFT code and BoltzTraP2 26.3.1", "known_error": "In our only tests with gaps over 1 eV in r²SCAN, on three oxides and TiCoSb, whose gaps reach 2.2 eV, it fell short of all 14 measured coefficients, typically by a third."}, "notes": ["BoltzTraP2 interpolated the bands from 185 k-points that symmetry leaves distinct, and misses further points near the edges by about 2 meV.", "Each mass is that of one parabolic band with as many holes and the same conductivity or Seebeck coefficient.", "While one sign of carrier conducts, the coefficient depends on how the relaxation time changes with energy, and not on its length. The second set of values has scattering in proportion to the density of states, which in doped crystals missed measurements by more, nearly always falling short, and sometimes had the wrong sign.", "Doping only moves the Fermi level in the static crystal's bands, which is crude at 10²¹ per cm³. Phonon drag and polarons are left out, and whether the crystal can be so doped or so heated isn't calculated.", "The remaining notes are on the crystal's structure and ground state.", "The gap in r²SCAN is typically 20 to 30% too narrow, by our tests."], "caution": "Some of these results are doubtful; see the notes after them.", "structure": {"cell": {"a": 9.901, "b": 9.202, "c": 5.373, "beta": 109.2}, "sites": [["Zr", "4e", 0, 0.1175, 0.25], ["Si", "8f", 0.2011, 0.4208, 0.2432], ["O", "8f", 0.1228, 0.0643, 0.6418], ["O", "8f", 0.1447, 0.2553, 0.2124], ["O", "8f", 0.1442, 0.4998, 0.9595]], "relaxed_in": "r²SCAN", "starting_structure": "a calculated one from the Alexandria database"}, "values": {"net_doping_per_cm3": [1e+18, 1e+19, 1e+20, 1e+21], "seebeck_coefficient_microvolt_per_K": {"300 K": [727, 529, 332, 149], "600 K": [801, 603, 405, 210], "900 K": [833, 635, 436, 238]}, "seebeck_coefficient_with_scattering_by_density_of_states_microvolt_per_K": {"300 K": [680, 482, 285, 106], "600 K": [768, 570, 372, 182], "900 K": [810, 612, 414, 219]}, "seebeck_coefficient_by_axis_microvolt_per_K": {"best conducting": {"300 K": [741, 543, 346, 161], "600 K": [808, 610, 411, 214], "900 K": [832, 634, 435, 235]}, "second": {"300 K": [698, 499, 301, 113], "600 K": [772, 574, 376, 182], "900 K": [818, 620, 422, 227]}, "third": {"300 K": [753, 555, 359, 188], "600 K": [866, 668, 471, 278], "900 K": [911, 713, 515, 317]}}, "conductivity_over_relaxation_time_1e18_per_ohm_m_s": {"300 K": [0.0071, 0.071, 0.7, 6.2], "600 K": [0.0054, 0.054, 0.53, 5.0], "900 K": [0.0044, 0.044, 0.43, 4.1]}, "conductivity_over_relaxation_time_by_axis_1e18_per_ohm_m_s": {"best conducting": {"300 K": [0.014, 0.14, 1.4, 13], "600 K": [0.011, 0.11, 1.1, 11], "900 K": [0.0094, 0.094, 0.94, 9.0]}, "second": {"300 K": [0.0069, 0.069, 0.67, 5.1], "600 K": [0.0041, 0.041, 0.4, 3.5], "900 K": [0.003, 0.03, 0.29, 2.7]}, "third": {"300 K": [0.00057, 0.0057, 0.057, 0.54], "600 K": [0.00063, 0.0063, 0.064, 0.65], "900 K": [0.00072, 0.0072, 0.072, 0.74]}}, "fermi_level_below_the_valence_band_top_eV": {"300 K": [-0.16, -0.1, -0.04, 0.03], "600 K": [-0.38, -0.26, -0.14, -0.01], "900 K": [-0.61, -0.43, -0.25, -0.06]}, "conductivity_mass_in_electron_masses": {"300 K": [4.0, 4.0, 4.0, 4.6], "600 K": [5.2, 5.2, 5.3, 5.6], "900 K": [6.5, 6.5, 6.5, 6.8]}, "seebeck_mass_in_electron_masses": {"300 K": [6.1, 6.1, 6.1, 6.0], "600 K": [5.4, 5.4, 5.4, 5.2], "900 K": [4.6, 4.6, 4.6, 4.4]}, "highest_power_factor_over_relaxation_time_1e10_W_per_m_K2_s": {"300 K": 14, "600 K": 22, "900 K": 23}, "doping_at_that_power_factor_per_cm3": {"300 K": 8e+20, "600 K": 1e+21, "900 K": 1e+21}, "seebeck_coefficient_at_that_power_factor_microvolt_per_K": {"300 K": 162, "600 K": 210, "900 K": 238}, "gap_of_these_bands_eV": 5.59}, "ground_state": {"method": "r²SCAN", "program": "dft", "energy_above_hull_meV_per_atom": 58, "magnetic_order": "none"}, "notes_on_the_results": {"notes": ["The bands have a gap of 5.59 eV, against a gap of 5.59 eV without spin–orbit coupling.", "Within 0.3 eV of their top, the valence bands have maxima at the zone-boundary point k = (1, 0, 0) (one valley) and at a point near k = (0.02, 0.28, 0) (2 valleys, 0.08 eV lower). Here k is in the reciprocal axes of the conventional cell. Valleys with a barrier of under 15 meV between them count as one.", "The values without an axis are for grains of all orientations side by side. In so low a symmetry the axes are the conductivity's principal ones, which are found anew at each doping and temperature. It can conduct under 5% as well along the third as it does at best, so the coefficient there is of little use.", "The highest power factor is sought among the dopings of 10¹⁷ to 10²¹ per cm³ that give the coefficient the carriers' own sign, and leave the Fermi level within 0.5 eV of the gap. At 600 and 900 K it is still rising at one of those limits."]}, "run_times": {"this_property": ["r²SCAN+SOC single point with band energies (18 atoms, 45 k-points, bands at 51 k-points): 25 s on 16 vCPUs (AMD EPYC).", "r²SCAN+SOC single point with band energies (18 atoms, 45 k-points, bands at 174 k-points): 4 s on one H100 GPU.", "BoltzTraP2, band interpolation and Boltzmann transport (18 atoms, 18 bands, 185 irreducible k-points): 7 s on 4 vCPUs (AMD EPYC).", "BoltzTraP2, band interpolation and search for valleys (18 atoms, 18 bands, 185 irreducible k-points): 4 s on 4 vCPUs (Intel Xeon).", "Together these used 7.4 vCPU-minutes and 4 s of an H100."]}}